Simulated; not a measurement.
{"formula": "SnSb3Te6", "space_group": "Cm", "property": "Mössbauer parameters", "of": {"nucleus": "119Sn"}, "method": {"name": "r²SCAN+rVV10", "program": "dft", "known_error": "In our tests its isomer shifts missed 27 measured ones by 0.12 mm/s on average, and its splittings were typically a quarter off, and too large for tin(II)."}, "notes": ["The parameters are for atoms at rest. Velocities are for the γ ray of 23.87 keV. The splitting has the sign of eQVzz, for the excited level's tabulated quadrupole moment Q of −132 mb (Stone, IAEA, INDC(NDS)-0833, 2021).", "The isomer shift is against CaSnO₃ or SnO₂, from the density at the nucleus by a straight line that is fitted to the measured shifts of 27 sites. How well it ranks similar crystals hasn't been tested.", "Spin–orbit coupling is left out, which can move the gradients at and beside Sn, Sb and Te. In our tests it moved some heavy elements' by next to nothing, and Bi's in Bi₂Se₃ by over half."], "values": {"sites": {"Sn": {"isomer_shift_mm_per_s": 2.87, "quadrupole_splitting_mm_per_s": -0.11, "Vzz_1e21_V_per_m2": 1.28, "asymmetry": 0.72, "Vzz_axis": "towards a neighbouring Te"}}}, "structure": {"cell": {"a": 20.905, "b": 4.237, "c": 7.389, "beta": 96.75}, "sites": [["Sn", "2a", 0, 0, 0], ["Sb", "2a", 0.1904, 0, 0.3994], ["Sb", "2a", 0.4974, 0, 0.5018], ["Sb", "2a", 0.6919, 0, 0.8983], ["Te", "2a", 0.0963, 0, 0.6983], ["Te", "2a", 0.2743, 0, 0.0924], ["Te", "2a", 0.418, 0, 0.806], ["Te", "2a", 0.5964, 0, 0.2003], ["Te", "2a", 0.7742, 0, 0.5943], ["Te", "2a", 0.9169, 0, 0.3064]], "relaxed_in": "r²SCAN+rVV10", "starting_structure": "a guess, made by putting other elements into another crystal's structure, and relaxing or resizing it with learned potentials"}, "ground_state": {"method": "r²SCAN+rVV10", "program": "dft", "energy_above_hull_meV_per_atom": 3, "magnetic_order": "none"}, "notes_on_the_results": {"notes": ["By Löwdin's projections, Sn's valence shell holds 1.71 s and 2.14 p electrons, of which the p orbital along the axis of Vzz holds 0.71 electrons, and the two across it 0.71 each on average. These counts move charge from anions to cations, so they compare only between sites with like neighbours, and to about 0.03 electron. In our tests an imbalance of under 0.2 electron followed the gradient poorly. In a few test crystals an s electron was worth about +3.6 mm/s of shift, and a p electron −0.4."]}, "run_times": {"this_property": ["r²SCAN+rVV10 single point with electric field gradients, 2 runs (10 atoms): 48 s (630 k-points) and 72 s (1,200 k-points) on 16 vCPUs (AMD EPYC).", "r²SCAN+rVV10 single point (10 atoms, 288 k-points): 41 s on 16 vCPUs (AMD EPYC).", "Together these used 43 vCPU-minutes."]}}